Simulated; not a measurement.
{"formula": "Mn5Ir", "space_group": "C2/m", "property": "orbital make-up of the electronic states", "method": {"name": "r²SCAN, with Löwdin's projections of the states", "program": "our DFT code", "known_error": "In our tests on 61 crystals, our DFT code and VASP agreed within 0.05 eV on a centre and 1 point on a share nine times in ten, but another choice of orbitals often changes a share by 10 to 60% of itself, and typically moves a centre by 0.1 eV, or by 0.3 for an early metal's d and 0.7 for a metal's p."}, "notes": ["Our DFT code projects the states on free atoms' orbitals, made orthogonal by Löwdin's method, and our own script averages over energy, so counts and shares are approximate.", "A shell's centre is the mean energy of the middle 80% of its filled states, over all its element's atoms, and its marks are the means around their 10% and 90% points. Its count includes its share of the bonds, so a formally empty shell has one too.", "Energies are from the Fermi level, and states are counted down to −12 eV. A shell may have gaps between its marks, so its centre is a mean and needn't be a level. Weight in a distant band can pull a mark far out, and the centre too.", "Densities of states are of both spins, and are converged to about 5%, except beside narrow peaks and in dips. Those at the Fermi level are averaged over about 0.1 eV, so beside a steep edge they take in its tail.", "The rest of the states lies in shells that aren't named, such as most elements' outer s, or in no orbital, as between the atoms. Most metals' empty p shells aren't projected on, so their neighbours' counts and shares take in part of that weight.", "These states are calculated without spin–orbit coupling, which would split Ir 5d.", "The remaining notes are on the crystal's structure and ground state.", "r²SCAN can give a metal moments that are too large, or that the real one lacks, and can choose the wrong order.", "r²SCAN's large moments on Mn made several metals' volumes over 5% too large in our tests."], "caution": "The crystal's structure or ground state is in some doubt; see the notes after the results.", "structure": {"cell": {"a": 8.728, "b": 3.714, "c": 5.528, "beta": 108.11}, "sites": [["Mn", "2a", 0, 0, 0], ["Mn", "4i", 0.3271, 0, 0.6621], ["Mn", "4i", 0.3407, 0, 0.1727], ["Ir", "2c", 0, 0, 0.5]], "relaxed_in": "r²SCAN", "starting_structure": "a calculated one from the Alexandria database"}, "values": {"filled_shells": {"Mn 3d": {"electrons_per_atom": 5.6, "centre_eV": -3.39, "lower_mark_eV": -4.9, "upper_mark_eV": -1.4}, "Ir 5d": {"electrons_per_atom": 8.2, "centre_eV": -3.25, "lower_mark_eV": -5.2, "upper_mark_eV": -1.3}}, "states_at_the_fermi_level_per_eV_per_atom": 0.6, "mean_states_per_eV_per_atom_in_ranges_from_the_fermi_level": {"−1.5 to 0 eV": 0.6, "−0.3 to 0 eV": 0.54, "0 to 0.3 eV": 0.72, "0 to 1.5 eV": 1.04}, "shares_at_the_fermi_level_percent": {"Mn 3d": 68, "Ir 5d": 6, "the rest": 26}, "states_at_the_fermi_level_per_eV_per_atom_of_its_element": {"Mn 3d": 0.49, "Ir 5d": 0.22}}, "ground_state": {"method": "r²SCAN", "program": "our DFT code", "energy_above_hull_meV_per_atom": 15, "magnetic_order": "antiferromagnetic"}, "notes_on_the_results": {"notes": ["Within 1.5 eV of the Fermi level the density of states, per eV and atom and averaged over about 0.1 eV, is highest (1.26) at the upper end of that range. Within 1.5 eV of the Fermi level it is lowest (0.44) at −0.55 eV.", "The remaining notes are on the crystal's structure and ground state.", "The crystal's relaxation moved far from the starting structure.", "The crystal's relaxation began in space group Cm with 6 atoms in the primitive cell, and ended within 0.03 Å of the higher symmetry of space group C2/m.", "A non-collinear magnetic order, of which none was calculated, is likely to be lower."]}, "run_times": {"this_property": ["Our DFT code, r²SCAN single point with density of states (12 atoms, 350 k-points, 1,872-point k-mesh for the density of states, spin-polarised): 3.6 min on 16 vCPUs (Intel Xeon)."]}}